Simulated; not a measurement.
{"material": "amorphous Ta₅₃Al₃₁Nb₁₆ oxide", "family": "optical oxide films and glasses", "design": {"base": "Ta", "second": "Al", "second_percent": 31, "third": "Nb", "third_percent": 16, "fourth": null, "fourth_percent": 0}, "nominal_atomic_percent": {"Al": 9.72, "Nb": 5.02, "O": 68.65, "Ta": 16.61}, "method": "One cell of this glass, which learned potentials quenched from the melt and DFT then relaxed. One cell's values scatter about the glass's. Springs kept the hot anions from pairing. So fast a quench leaves more disorder than a real glass has, and the composition may really crystallise or unmix. VASP then calculated the cells in r²SCAN+rVV10 at one k-point, without spin. A cell counts as relaxed if no force is over 0.15 eV/Å. A learned potential proposes how the ions follow a strain or a field, and directions in which it slides are pinned. That can leave one cell's modulus a fifth too high. The moduli are Voigt's averages, an upper bound. Neighbours are counted within 1.32 times the cation's usual distance to its three nearest anions, and their means are over the cations. The mean bond length averages each kind of bond's median. The formation energy is from the elements' crystals and molecules, whose runs had their own cutoff and k-meshes, with no correction. The electrons' responses are plain r²SCAN's. The spectrum is of independent electrons on a finer mesh, with the empty bands raised by HSE06's shift. Tauc's line is fitted where α is 30,000 to 200,000 per cm, and no gap is given where it ends well below the cells' lowest transitions. The index is at 633 nm, from ε∞ in a finite field, with that spectrum's dispersion.", "check_against_measurements": {"summary": "Against measurements on dense films and bulk glasses of oxides and oxynitrides, this method's mean error, and its root-mean-square error in a change, were: density 1% low and 5% (45 cases); Young's modulus 18% low and 21% (29 cases); index 1% high and 3% (34 cases); dielectric constant κ 3% low and 37% (76 cases); Tauc gap 13% low and 23% (31 cases, and 1 with no value). Over amorphous materials of all sorts, they were 1% high and 2% for 50 bond lengths, and 1% high and 13% for 53 coordination numbers. No formation energy or thermal conductivity was compared.", "properties": {"density": {"bar": "met", "least_change_taken_as_resolved": "12%"}, "Young's modulus": {"bar": "missed, with an error in a change of 21% (23% among films), against a bar of 11% and 64% for predicting no change", "least_change_taken_as_resolved": "26%"}, "refractive index": {"bar": "missed, with an error in a change of 4.1% among films, against a bar of 3.5% and 19% for predicting no change", "least_change_taken_as_resolved": "7%"}, "dielectric constant κ": {"bar": "missed, with an error in a change of 37% (45% among films), against a bar of 15% and 90% for predicting no change", "least_change_taken_as_resolved": "57%"}, "Tauc gap": {"bar": "missed, with an error in a change of 23%, against a bar of 9% and 39% for predicting no change", "least_change_taken_as_resolved": "26%"}, "mean bond length": {"bar": "missed, with an error in a change of 2.7% among films, against a bar of 2% and 22% for predicting no change", "least_change_taken_as_resolved": "4%"}, "mean coordination number": {"bar": "missed, with an error in a change of 13% (15% among films), against a bar of 10% and 69% for predicting no change", "least_change_taken_as_resolved": "17%"}}}, "atoms_in_the_cell": {"Al": 9, "Nb": 5, "O": 66, "Ta": 16}, "density_g_per_cm3": 6.087, "youngs_modulus_gpa": 88.786, "mean_coordination": 5.467, "mean_bond_length_angstrom": 1.938, "formation_energy_ev_per_atom": -3.009, "bulk_modulus_gpa": 56.362, "shear_modulus_gpa": 35.875, "failures": [], "structure_from_the_learned_potential": {"cubic_cell_side_angstrom": 10.925, "positions_angstrom": {"Al": [[5.922, 1.099, 0.066], [10.022, 5.093, 3.488], [6.928, 6.307, 9.672], [3.015, 6.73, 1.866], [10.41, 1.771, 10.845], [1.329, 4.682, 8.193], [5.122, 4.128, 5.737], [5.793, 0.145, 2.918], [10.09, 6.782, 9.101]], "Nb": [[7.151, 9.328, 0.375], [0.096, 7.438, 1.158], [3.638, 6.177, 9.968], [1.253, 10.814, 1.743], [5.667, 7.531, 5.391]], "O": [[8.428, 6.063, 8.73], [1.744, 6.118, 7.281], [5.691, 10.632, 1.176], [10.845, 6.025, 2.306], [5.131, 5.788, 5.209], [1.409, 8.355, 5.452], [1.808, 6.62, 0.555], [2.735, 1.898, 8.698], [8.6, 9.801, 8.396], [1.061, 3.418, 6.993], [6.989, 6.85, 6.691], [9.742, 7.035, 10.848], [9.476, 9.357, 5.012], [1.77, 1.912, 4.308], [10.692, 5.023, 9.032], [6.098, 4.402, 2.243], [4.326, 6.752, 0.692], [9.878, 8.457, 2.45], [7.188, 8.081, 4.472], [5.989, 9.426, 6.802], [0.829, 2.874, 10.569], [7.589, 4.976, 10.74], [0.541, 10.435, 3.545], [5.31, 5.769, 9.297], [6.877, 8.014, 9.983], [10.602, 0.522, 9.618], [7.192, 8.331, 1.96], [4.531, 3.728, 7.321], [4.065, 3.275, 4.554], [9.06, 4.442, 6.897], [4.007, 1.247, 6.308], [7.496, 10.744, 3.27], [6.724, 3.437, 5.535], [6.911, 2.085, 1.11], [2.475, 0.915, 0.534], [0.135, 9.58, 7.366], [3.93, 8.351, 5.937], [6.823, 0.113, 9.836], [4.809, 0.006, 8.37], [10.145, 7.171, 7.256], [3.494, 3.432, 1.087], [0.906, 9.323, 0.817], [9.493, 2.365, 8.213], [4.858, 10.53, 4.415], [0.286, 4.181, 4.354], [9.087, 2.975, 10.801], [0.602, 7.811, 9.235], [4.871, 2.188, 10.065], [2.962, 10.626, 2.897], [8.743, 9.993, 0.464], [6.384, 1.566, 7.436], [2.557, 10.525, 5.344], [0.1, 0.767, 6.219], [9.383, 2.501, 5.326], [8.902, 4.054, 2.58], [4.671, 7.986, 3.623], [3.172, 7.531, 8.871], [9.132, 6.08, 4.65], [4.779, 1.677, 2.911], [8.354, 0.62, 6.8], [2.626, 4.526, 9.49], [3.415, 5.374, 2.904], [2.62, 9.629, 7.804], [2.175, 7.961, 2.818], [10.808, 1.096, 1.471], [7.281, 3.632, 8.356]], "Ta": [[4.545, 2.08, 8.137], [6.937, 10.65, 7.941], [8.001, 2.658, 6.646], [0.297, 9.916, 5.313], [0.366, 2.712, 5.445], [7.671, 3.761, 1.273], [4.019, 10.169, 6.794], [1.534, 7.938, 7.673], [3.136, 8.955, 4.066], [8.355, 9.073, 3.358], [8.759, 6.238, 6.447], [4.377, 3.845, 2.669], [8.925, 4.016, 9.11], [3.512, 1.206, 4.391], [10.004, 0.133, 7.934], [2.613, 2.523, 10.517]]}}, "structure_relaxed_by_dft": {"cubic_cell_side_angstrom": 10.832, "positions_angstrom": {"Al": [[5.869, 0.954, 0.198], [10.03, 5.094, 3.403], [6.952, 6.143, 9.646], [3.512, 7.265, 1.912], [10.406, 1.72, 10.782], [1.431, 4.601, 8.049], [4.982, 4.154, 5.757], [5.604, 0.134, 3.036], [10.125, 6.68, 8.977]], "Nb": [[6.376, 8.817, 0.505], [0.299, 7.39, 1.2], [3.578, 6.311, 9.953], [1.309, 10.658, 1.644], [5.624, 7.527, 5.34]], "O": [[8.428, 6.021, 8.629], [1.81, 5.941, 6.983], [5.341, 10.488, 1.32], [0.22, 5.894, 2.264], [5.097, 5.768, 5.105], [1.323, 8.273, 5.286], [2.291, 6.68, 0.555], [2.708, 1.974, 8.719], [8.548, 9.726, 8.462], [1.085, 3.255, 6.971], [6.94, 6.81, 6.615], [9.931, 6.925, 10.728], [9.253, 9.213, 4.708], [1.622, 1.962, 4.234], [10.671, 4.91, 8.862], [6.206, 4.287, 2.2], [4.559, 7.742, 0.532], [9.872, 8.288, 2.309], [6.975, 8.012, 4.282], [5.884, 9.298, 6.771], [0.822, 2.949, 10.673], [7.748, 4.856, 10.642], [0.648, 10.208, 3.479], [5.296, 5.611, 9.811], [6.821, 7.881, 9.796], [10.623, 0.532, 9.523], [6.917, 7.703, 1.912], [4.478, 3.789, 7.374], [3.852, 3.441, 4.548], [9.001, 4.369, 6.757], [3.976, 1.357, 6.306], [7.233, 10.535, 3.427], [6.511, 3.315, 5.523], [6.961, 1.89, 1.183], [2.453, 0.933, 0.518], [0.084, 9.449, 7.223], [3.803, 8.304, 5.787], [6.583, 10.639, 9.898], [4.699, 0.025, 8.304], [10.152, 7.058, 7.107], [3.481, 3.411, 1.232], [0.945, 9.267, 0.559], [9.392, 2.273, 8.063], [4.666, 10.455, 4.546], [0.27, 4.272, 4.474], [9.018, 2.79, 10.624], [0.822, 7.576, 9.02], [4.885, 2.132, 10.092], [2.955, 10.729, 2.904], [7.972, 9.697, 1.117], [6.38, 1.534, 7.608], [2.412, 10.557, 5.39], [10.781, 0.737, 6.089], [9.176, 2.447, 5.171], [9.016, 3.946, 2.508], [4.398, 8.063, 3.398], [3.378, 7.251, 8.447], [9.038, 6.074, 4.499], [4.804, 1.753, 3.097], [8.211, 0.514, 6.74], [2.625, 4.593, 9.441], [3.802, 5.654, 2.589], [2.592, 9.462, 7.724], [2.056, 8.136, 2.59], [10.696, 0.964, 1.485], [7.226, 3.685, 8.249]], "Ta": [[4.525, 2.107, 8.17], [6.835, 10.476, 7.982], [7.878, 2.578, 6.564], [0.075, 9.801, 5.2], [0.262, 2.708, 5.416], [7.739, 3.581, 1.26], [3.951, 10.126, 6.699], [1.6, 7.767, 7.376], [2.879, 9.046, 4.047], [8.144, 8.951, 2.923], [8.71, 6.178, 6.317], [4.435, 3.975, 2.714], [8.9, 3.96, 9.002], [3.389, 1.339, 4.423], [9.908, 0.129, 7.874], [2.607, 2.623, 10.527]]}}, "run_times": ["melt and quench on the learned potential PET-MAD-S 1.6 (with VASP's single points, to correct its pressure), 4 runs (102 atoms): 6,138 to 6,694 s each on 4 vCPUs (AMD EPYC).", "r²SCAN+rVV10 relaxation in VASP, 6 runs (96 to 102 atoms): 476 to 1,102 s each on 16 vCPUs (AMD EPYC, Intel Xeon).", "r²SCAN response to a field in VASP, 4 runs (102 atoms): 1,513 to 4,747 s each on 16 vCPUs (AMD EPYC).", "r²SCAN+rVV10 force constants in VASP, 4 runs (102 atoms): 516 to 949 s each on 16 vCPUs (AMD EPYC, Intel Xeon).", "r²SCAN+rVV10 elastic constants in VASP, 6 runs (96 to 102 atoms): 711 to 1,458 s each on 16 vCPUs (AMD EPYC, Intel Xeon).", "HSE06 levels in VASP, 4 runs (102 atoms): 169 to 316 s each on 16 vCPUs (AMD EPYC, Intel Xeon).", "r²SCAN optical spectrum in VASP, 4 runs (102 atoms): 385 to 694 s each on 16 vCPUs (AMD EPYC, Intel Xeon).", "r²SCAN response to a field in VASP (again, by damped steps, as the Born charges had missed their sum rule), 2 runs (102 atoms): 2,241 to 2,402 s each on 16 vCPUs (Intel Xeon).", "melt and quench on the learned potential PET-MAD-S 1.6, 2 runs (96 to 102 atoms): 8,744 to 9,305 s each on 4 vCPUs (AMD EPYC)."]}